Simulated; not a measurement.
{"formula": "La3PdN", "space_group": "Pnma", "property": "relaxed structure and formation energy", "method": {"name": "r²SCAN", "program": "dft", "known_error": "On compounds other than oxides and halides in our tests, it missed measured formation enthalpies by 0.06 eV per atom and volumes by 1.6% on average. Its competing phases and elements may have used any of our builds. Put on one zero, their energies agreed within 0.13 meV per atom in nine of ten, but about one magnetic run in fifty ended in another state."}, "notes": ["A learned potential took the relaxation's first steps, and DFT finished it. No distortion of lower symmetry was looked for, except any that an order of spins or orbitals brings, so the crystal may be unstable against one.", "The hull is built from a list of measured and predicted phases of these elements, in the same method. Most of those were relaxed by a learned potential and then loosely by DFT, which in a few left the potential's cell as it was.", "In our tests the cohesive energies of 22 transition metals missed by 0.4 eV per atom on average, and a compound carries its elements' errors in proportion.", "The states at the Fermi level are averaged over about 0.1 eV.", "A label such as La1 counts that element's sites, in the structure's order.", "The formation energy is relative to double hcp La, fcc Pd (ferromagnetic in r²SCAN, unlike the real metal; the moments lower that metal by about 10 meV per Pd atom) and N₂ molecules.", "Our list of phases has no other structure of this formula, so none was compared."], "structure": {"cell": {"a": 7.189, "b": 10.041, "c": 6.906}, "sites": [["La", "4c", 0.0348, 0.25, 0.0988], ["La", "8d", 0.1964, 0.0512, 0.6935], ["Pd", "4c", 0.4336, 0.25, 0.9713], ["N", "4a", 0, 0, 0]], "relaxed_in": "r²SCAN", "before_relaxation": {"source": "a guess, made by putting other elements into another crystal's structure, and relaxing or resizing it with learned potentials", "space_group": "Pnma", "cell": {"a": 7.154, "b": 9.951, "c": 6.813}, "sites": [["La", "4c", 0.029, 0.25, 0.0959], ["La", "8d", 0.2022, 0.0491, 0.6966], ["Pd", "4c", 0.4441, 0.25, 0.978], ["N", "4a", 0, 0, 0]]}}, "values": {"formation_energy_eV_per_atom": -0.971, "energy_above_hull_meV_per_atom": 0, "cohesive_energy_eV_per_atom": 5.11, "band_gap_eV": 0.0, "states_at_fermi_level_per_eV_per_atom": 0.86, "unenhanced_sommerfeld_coefficient_mJ_per_K2_per_mol_of_atoms": 2.03, "density_g_per_cm3": 7.16, "volume_Å3_per_atom": 24.93, "magnetic_order": "none", "dimensions_of_bonding": 3, "is_polar": false, "nearest_neighbours_Å": {"La–N": 2.6, "La–Pd": 2.97}, "neighbours": {"La1": "2 N at 2.61 Å (148° apart), 2 Pd at 3.00 and 3.06 Å and 8 La (2 at 3.63, 2 at 3.65 and 4 at 3.74 Å)", "La2": "2 N at 2.60 and 2.61 Å (146° apart), 3 Pd (1 at 2.97, 1 at 3.25 and 1 at 3.52 Å) and 10 La at 3.63 to 4.02 Å", "Pd": "8 La at 2.97 to 3.52 Å", "N": "6 La (2 at 2.60 and 4 at 2.61 Å) [NLa₆ octahedron]"}, "lowest_mixture_of_other_formulas": [{"formula": "La4N3", "space_group": "R-3m", "share_of_atoms": 0.467, "formation_energy_eV_per_atom": -1.336, "structure_is_from": "OQMD"}, {"formula": "La7Pd3", "space_group": "P6_3mc", "share_of_atoms": 0.333, "formation_energy_eV_per_atom": -0.534, "structure_is_from": "the Materials Project"}, {"formula": "LaPd", "space_group": "Cmcm", "share_of_atoms": 0.2, "formation_energy_eV_per_atom": -0.844, "structure_is_from": "the Materials Project"}], "energy_above_that_mixture_meV_per_atom": 0}, "notes_on_the_results": {"notes": ["The relaxed crystal is itself among the listed phases, one built by analogy with a form of La₃ZnN.", "No lower state came from starting with parallel or opposed spins."]}, "run_times": {"relaxation_and_ground_state": ["The learned potential PET-MAD, first guess at the structure, which DFT may not use (20 atoms): 11 s on 4 vCPUs (AMD EPYC).", "r²SCAN single point, 2 runs (20 atoms): 24 s (72 k-points, light settings) and 86 s (24 k-points, spin-polarised) on 4 vCPUs (AMD EPYC).", "r²SCAN single point, 18 runs (20 atoms): from 15 s to 46 s (both of those: 72 k-points, spin-polarised, light settings) on 16 vCPUs (AMD EPYC), summing to 9.1 min.", "r²SCAN relaxation (20 atoms, 90 k-points, 7 steps): 28 s on 16 vCPUs (AMD EPYC).", "r²SCAN single point with band energies (20 atoms, 96 k-points, bands at 114 k-points): 40 s on 16 vCPUs (AMD EPYC).", "Together these used 2.9 vCPU-hours."]}}